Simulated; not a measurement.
{"formula": "La6RhCl11", "space_group": "C2/m", "property": "refractive index and optical absorption", "method": {"name": "r²SCAN+rVV10 by independent particles, moved to HSE06's gap, without excitons, local fields, phonons or spin–orbit coupling", "program": "dft", "known_error": "In our tests on 54 crystals with direct gaps over 1.2 eV, it missed the refractive index measured below the gap by 3% on average, while Abbe numbers were about a quarter too high, and absorption near the edge was often only half the measured."}, "notes": ["r²SCAN+rVV10 misplaces the f levels of La, so the transitions from or to them are unreliable.", "The onsets share the error of HSE06's gap. In our tests on 13 compounds of Ru, Rh or Os without moments, to which it gave under 2.3 eV, HSE06's gap was always wider than the measured one, by 0.35 eV on average.", "Coordinates of k are in the reciprocal axes of the conventional cell."], "caution": "The crystal's structure or ground state is in some doubt; see the notes after the results.", "values": {"refractive_index_at_long_wavelengths": 2.47, "electronic_permittivity": 6.09, "refractive_index_at_589_nm": 2.26, "refractive_index_at_589_nm_by_polarisation": {"at 41° from a": 1.92, "at 47° from c": 2.17, "along b": 2.66}, "birefringence_at_long_wavelengths": 0.27, "birefringence_at_589_nm": 0.738, "abbe_number": null, "onset_of_direct_absorption_at_1_per_μm_eV": 1.48, "onset_above_band_gap_eV": 0.19, "onset_of_direct_absorption_at_10_per_μm_eV": 1.57, "direct_absorption_at_589_nm_per_μm": 15, "efficiency_of_an_ideal_solar_cell_0.5_μm_thick_by_direct_absorption_percent": 28.0}, "structure": {"cell": {"a": 10.44, "b": 12.926, "c": 7.434, "beta": 95.22}, "sites": [["La", "4i", 0.1911, 0, 0.235], ["La", "8j", 0.141, 0.1573, 0.7665], ["Rh", "2a", 0, 0, 0], ["Cl", "2c", 0, 0, 0.5], ["Cl", "4i", 0.311, 0, 0.632], ["Cl", "8j", 0.1224, 0.2188, 0.362], ["Cl", "8j", 0.151, 0.3564, 0.944]], "relaxed_in": "r²SCAN+rVV10", "starting_structure": "a guess, made by putting other elements into another crystal's structure, and relaxing or resizing it with learned potentials"}, "ground_state": {"method": "r²SCAN+rVV10", "program": "dft", "energy_above_hull_meV_per_atom": 0, "magnetic_order": "none"}, "notes_on_the_results": {"notes": ["Every transition is moved up by 0.54 eV, which makes the least direct gap 1.41 eV, as in HSE06. The band gap in HSE06 is 1.30 eV, and without phonons nothing is absorbed between the two.", "The transition across r²SCAN+rVV10's least direct gap, at a point near k = (0.46, 0.06, −0.43), is forbidden or nearly so: its Kane energy 2|p|²/m is under 0.01 eV. No transition at that point up to 3.0 eV higher has a mean Kane energy of 1 eV.", "Some polarisation reaches 1 per μm at 1.43 eV, and at 1.56 eV all of them do, a spread of 0.13 eV. The first polarisation lies along b and the last nearly perpendicular to the bc plane, 90° apart. In between, the strongest absorption falls back to 0.97 per μm, at 1.46 eV.", "Up to 8 eV, the mean ε₂, smoothed by 0.1 eV, has peaks of 5.7 at 1.8 eV, 3.2 at 3.9 eV and 4.4 at 4.5 eV.", "Light of 589 nm lies above the direct gap, so the index there is the real part of a complex one, which we haven't tested and which can change fast with the wavelength. The mean index doesn't rise from 656 nm to 486, where it is 2.26 and 1.80, so it has no Abbe number.", "Sunlight (AM1.5G) offers 35.9 mA/cm² above the band gap of 1.30 eV, of which a film 500 nm thick on a mirror, with no reflection at its front, absorbs 30.6 by direct transitions. With only the radiative loss of a perfect absorber with that gap, a film's efficiency would be 28.0%.", "The remaining notes are on the crystal's structure and ground state.", "In our tests on compounds of Rh, Ir, Pd, Pt or Au with oxygen or a halogen, so narrow a gap in r²SCAN+rVV10 was typically 45 to 65% narrower than HSE06's, which may itself be too wide."]}, "run_times": {"this_property": ["HSE06 single point with band energies (18 atoms, 36 k-points, bands at 8 k-points): 50 s on 32 vCPUs (Intel Xeon).", "HSE06 single point (18 atoms, 36 k-points): 46 s on 32 vCPUs (Intel Xeon).", "r²SCAN+rVV10 single point with independent-particle optics (18 atoms, 75 k-points, 246 bands, k·p interpolation between the k-points): 1.8 min on 16 vCPUs (Intel Xeon).", "r²SCAN+rVV10 single point with independent-particle optics (18 atoms, 75 k-points, 1 k-point for the optics, 105 empty bands): 25 s on 16 vCPUs (Intel Xeon).", "Together these used 86 vCPU-minutes."]}}